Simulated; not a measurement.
{"formula": "KSmPdO3", "space_group": "C2/m", "property": "refractive index and optical absorption", "method": {"name": "r²SCAN by independent particles, moved to HSE06's gap, without excitons, local fields, phonons or spin–orbit coupling", "program": "our DFT code"}, "notes": ["The onsets share the error of HSE06's gap. We have no test on such crystals, and in our tests on nine compounds of Pd, Pt or Ir without moments, none an oxide, fluoride or chloride, HSE06 missed the measured gap by 0.3 eV on average, either way.", "Coordinates of k are in the reciprocal axes of the conventional cell.", "The remaining notes are on the crystal's structure and ground state.", "Sm is calculated as trivalent, with its 4f electrons held in the core, so their moment and levels are left out. Its PAW file is pslibrary's, regenerated with an added f projector that was set by agreement with VASP.", "Sm's empty 4f level may really lie below the conduction band, and narrow the gap."], "caution": "Some of these results are doubtful; see the notes after them.", "values": {"refractive_index_at_long_wavelengths": 2.14, "electronic_permittivity": 4.59, "refractive_index_at_589_nm": 2.24, "refractive_index_at_589_nm_by_polarisation": {"at 3° from c": 2.02, "nearly perpendicular to the bc plane": 2.28, "along b": 2.41}, "birefringence_at_long_wavelengths": 0.299, "birefringence_at_589_nm": 0.392, "abbe_number": null, "onset_of_direct_absorption_at_1_per_μm_eV": 3.02, "onset_above_band_gap_eV": 0.61, "onset_of_direct_absorption_at_10_per_μm_eV": 3.55, "direct_absorption_at_589_nm_per_μm": 0, "efficiency_of_an_ideal_solar_cell_0.5_μm_thick_by_direct_absorption_percent": 3.5}, "structure": {"cell": {"a": 13.119, "b": 3.922, "c": 7.361, "beta": 104.68}, "sites": [["K", "4i", 0.1433, 0, 0.0642], ["Sm", "4i", 0.1496, 0, 0.5774], ["Pd", "4i", 0.4933, 0, 0.7252], ["O", "4i", 0.0063, 0, 0.309], ["O", "4i", 0.3305, 0, 0.6325], ["O", "4i", 0.3474, 0, 0.2239]], "relaxed_in": "r²SCAN", "starting_structure": "a measured one from the Crystallography Open Database"}, "ground_state": {"method": "r²SCAN", "program": "our DFT code", "energy_above_hull_meV_per_atom": 0, "magnetic_order_without_4f_moments": "none"}, "notes_on_the_results": {"notes": ["Every transition is moved up by 1.41 eV, which makes the least direct gap 2.67 eV, as in HSE06. The band gap in HSE06 is 2.41 eV, and without phonons nothing is absorbed between the two.", "The transition across r²SCAN's least direct gap, at the zone-boundary point k = (1, 0, 0), is forbidden or nearly so: its Kane energy 2|p|²/m is under 0.01 eV. The first transition at that point whose mean Kane energy is 1 eV or more lies 1.16 eV higher.", "Direct absorption that is under 1 per μm, but can still matter in a thick piece, begins at the least direct gap of 2.67 eV.", "Some polarisation reaches 1 per μm at 2.90 eV, and at 3.49 eV all of them do, a spread of 0.59 eV. The first polarisation lies at 16° from a and the last at 28° from c, 88° apart. In between, the strongest absorption falls back to 1.4 per μm, at 3.21 eV.", "Up to 10 eV, the mean ε₂, smoothed, has peaks of 3.6 at 3.9 eV, 4.2 at 4.9 eV and 6.6 at 7.2 eV.", "The mean index rises by 0.0903 from 656 to 486 nm, for an Abbe number of 13.8, which doesn't count, since the crystal absorbs at or near those wavelengths.", "Sunlight (AM1.5G) offers 7.4 mA/cm² above the band gap of 2.41 eV, of which a film 500 nm thick on a mirror, with no reflection at its front, absorbs 1.8 by direct transitions. With only the radiative loss of a perfect absorber with that gap, a film's efficiency would be 3.5%. That is as uncertain as the absorption near the edge.", "The shift exceeds the gap that it corrects, so the strength of the absorption near the edge is uncertain. The 4f electrons of Sm are held in the core, so every transition from or to them is missing, and the real crystal can absorb light below these onsets.", "The remaining notes are on the crystal's structure and ground state.", "In our tests on compounds of Rh, Ir, Pd, Pt or Au with oxygen or a halogen, so narrow a gap in r²SCAN was typically 45 to 65% narrower than HSE06's, which may itself be too wide."], "on_the_method": {"known_error": "We have no test with 4f electrons held in the core, and in our tests on 54 other crystals with direct gaps over 1.2 eV, it missed the refractive index measured below the gap by 3% on average."}}, "run_times": {"this_property": ["Our DFT code, HSE06 single point with band energies (12 atoms, 96 k-points, bands at 3 k-points): 48 min on 16 vCPUs (AMD EPYC).", "Our DFT code, r²SCAN single point with independent-particle optics, 2 runs (12 atoms, 200 k-points): 30 s (1 k-point for the optics, 37 empty bands) and 11 min (59 empty bands) on 4 vCPUs (AMD EPYC).", "Together these used 14 vCPU-hours."]}}